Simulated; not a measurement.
{"formula": "K3InNp2S6", "space_group": "C2/m", "property": "electric field gradients and quadrupole couplings", "method": {"name": "r²SCAN+rVV10", "program": "dft", "known_error": "In our tests on 74 crystals, none a known magnet or with a U, 83 quadrupole couplings lay typically 10% from the measured ones, but small ones can be far off, and in four salts with nearly degenerate d orbitals Fe's Mössbauer splittings were mostly 1.6 to 3 times too large."}, "notes": ["The gradients are for atoms at rest. Vzz is the tensor's principal value of largest size. A coupling is the size of eQVzz/h, for the isotope's tabulated quadrupole moment Q (Stone, IAEA, INDC(NDS)-0833, 2021). A site's number counts its element's sites in the structure's order.", "Spin–orbit coupling is left out, which can move the gradients at and beside In and Np. In our tests it moved some heavy elements' by next to nothing, and Bi's in Bi₂Se₃ by over half.", "The gradients are those of the magnetic state, whose order, uneven filling of the orbitals or slight distortion can give a site a gradient or an asymmetry that the structure's symmetry forbids. Where it makes a site's atoms differ, the largest is given. An NQR line leaves out the hyperfine field of that order, which would split it.", "The remaining notes are on the crystal's structure and ground state.", "A partly filled 5f shell has several states in r²SCAN, and a calculation can end in one that is up to 0.1 eV per atom above the lowest, with another gap and another ranking of the magnetic orders.", "The ground state's moments on neptunium are the spins alone, without the orbital moments that spin–orbit coupling brings. The real moments on neptunium, and their order, may be quite different, or they may vanish.", "r²SCAN puts the filled 5f levels of neptunium too high and the empty ones too low, so the real gap may be much wider than r²SCAN's.", "With spin–orbit coupling a gap in r²SCAN+rVV10 is usually too narrow, so it needn't be nearer the real one than the gap without.", "r²SCAN+rVV10 can choose the wrong magnetic order, or give one to a crystal that really has none."], "caution": "The crystal's structure or ground state is in some doubt; see the notes after the results.", "values": {"sites": {"K1": {"Vzz_1e21_V_per_m2": -1.99, "asymmetry": 0.36, "isotope": "39K", "quadrupole_coupling_size_MHz": 2.9, "highest_NQR_line_MHz": 1.48}, "K2": {"Vzz_1e21_V_per_m2": -1.83, "asymmetry": 0.09, "isotope": "39K", "quadrupole_coupling_size_MHz": 2.67, "highest_NQR_line_MHz": 1.34}, "In": {"Vzz_1e21_V_per_m2": 0.41, "asymmetry": 0.28, "Vzz_axis": "at 54° to its shortest bond (to S)", "isotope": "115In", "quadrupole_coupling_size_MHz": 7.65, "highest_NQR_line_MHz": 1.27}, "Np": {"Vzz_1e21_V_per_m2": null}, "S1": {"Vzz_1e21_V_per_m2": 5.68, "asymmetry": 0.1, "isotope": "33S", "quadrupole_coupling_size_MHz": 9.53, "highest_NQR_line_MHz": 4.77}, "S2": {"Vzz_1e21_V_per_m2": 5.63, "asymmetry": 0.11, "isotope": "33S", "quadrupole_coupling_size_MHz": 9.44, "highest_NQR_line_MHz": 4.73}}}, "structure": {"cell": {"a": 7.071, "b": 12.25, "c": 7.617, "beta": 108.06}, "sites": [["K", "2a", 0, 0, 0], ["K", "4g", 0, 0.3325, 0], ["In", "2d", 0, 0.5, 0.5], ["Np", "4h", 0, 0.1665, 0.5], ["S", "4i", 0.2481, 0, 0.7039], ["S", "8j", 0.2719, 0.1601, 0.2961]], "relaxed_in": "r²SCAN+rVV10", "starting_structure": "a calculated one from the Alexandria database"}, "ground_state": {"method": "r²SCAN+rVV10", "program": "dft", "energy_above_hull_meV_per_atom": 37, "magnetic_order": "ferromagnetic", "kind_of_order_is_decided_in_this_method": false}, "notes_on_the_results": {"notes": ["In 10²¹ V/m², Vzz comes out as +20.1 (asymmetry 0.00) at Np. That isn't given as a value, since the f shell may be partly filled, and this calculation can't be relied on for which of its orbitals are filled.", "By Löwdin's projections, In's p orbital along the axis of Vzz holds 0.52 electrons, and the two across it 0.50 each on average. These counts move charge from anions to cations, so they compare only between sites with like neighbours, and to about 0.03 electron. In our tests an imbalance of under 0.2 electron followed the gradient poorly.", "The remaining notes are on the crystal's structure and ground state.", "The magnetic order is undecided, since the lowest states are too close to rank with confidence."]}, "run_times": {"this_property": ["r²SCAN+rVV10 single point with electric field gradients (12 atoms, 192 k-points, spin-polarised): 63 s on 16 vCPUs (Intel Xeon).", "r²SCAN+rVV10 single point (12 atoms, 192 k-points, spin-polarised): 67 s on 16 vCPUs (Intel Xeon).", "Together these used 35 vCPU-minutes."]}}